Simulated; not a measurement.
{"pair": "Ge–Sn", "atomic_numbers": [32, 50], "series": ["Short-range repulsion between Ge and another atom", "Short-range repulsion between Sn and another atom"], "about": "The energy of two neutral atoms as they're pushed together, over that of the separate atoms in the same method. It sets how an ion scatters and slows in plasma etching, sputtering and implantation. Each value is that of the lowest electronic state found with the nuclei at rest. A real collision can be too fast to stay in that state, and can eject electrons, and in a solid the neighbours change the last few eV.", "method": "All-electron calculations in PySCF, spin-unrestricted, with scalar relativity (spin-free X2C), Gaussian nuclei, density fitting and no spin–orbit coupling. The basis is Dyall's uncontracted all-electron triple-zeta one, to which we added even-tempered diffuse functions, and d and f functions in its gaps. It has no counterpoise correction. Of the functionals, r²SCAN is the main one, and only ωB97M-V has a term for dispersion.", "search": "At each distance r²SCAN searched the spins and the numbers of filled σ, π, δ and φ orbitals, in the like double-zeta basis, with real orbitals and the symmetry C2v. It moved one electron at a time, tried the neighbouring distances' configurations and orbitals, and tried opposite spins on the two atoms. The other methods ranked up to twelve of its configurations within 2 eV of its lowest, in that basis. Its own lowest few and each of theirs were then run in the triple-zeta basis, where each method gives its lowest. They all start from r²SCAN's orbitals, so they can miss a state that it puts higher or lacks, as where Hartree–Fock would part the two spins further, or slide into another of the same symmetry. No solution's stability was tested, so one may be a saddle point, and too high. For each free atom, up to eight within 2 eV were run in every method. A d-block atom was also run from every high-spin filling of its s and d orbitals, and of their hybrids. Under about 100 eV, Hartree–Fock then made a like search of its own for the pair, and gives the lower of its two results. MP2 and CCSD(T) weren't run on that search's states.", "correlated_methods": "CCSD(T) is unrestricted MP2 in the triple-zeta basis, plus the difference between CCSD(T) and MP2 in the double-zeta one, without its highest empty orbitals. For the pair it's the lowest over the configurations that are lowest in r²SCAN, ωB97M-V or MP2. A run with an amplitude over 0.6 has broken down, and isn't counted, for the pair or for an atom. CCSD(T) also needs the same Hartree–Fock determinant in both bases. So under 100 eV it isn't given where a jump in the difference between their MP2 correlation energies suggests otherwise, as at about 0.2% of points. MP2 and CCSD(T) correlate the outer 28 of the 82 electrons, and are given only at distances where a gap still lies between those and the rest. In MP2 tests of four heavy pairs that freeze shallow shells, that raised the repulsion by up to 4% at 20 to 110 eV, and by up to 16% at a few eV.", "formulas": "ZBL, Kr–C and Molière aren't calculations of this pair. They're the general screened Coulomb formulas that simulators of sputtering and implantation use, with the last two on Firsov's screening length, as in SDTrimSP's manual (Mutzke et al., report IPP 2019-02).", "numerical_checks": "A sample of 89 pairs was searched again, about twice as widely. Atoms with open d shells are the hardest to search, and there is one such atom in 39 of those pairs, and two in 14. Of the sample's 1845 distances, the second search was over 0.05 eV lower at 5 (at worst by 0.08 eV, for Mg–La at 2.2 Å, or 4% of its energy of 2.11 eV), and the first at 4 (at worst by 0.12 eV, for Br–Zr at 2 Å, or 7.1% of its energy of -1.67 eV). At 24 test geometries of 12 pairs, a much finer grid, exact integrals on the same density, and dropping fewer nearly dependent functions each moved r²SCAN's repulsion by at most 0.004 eV, and at most 0.7%.", "lab_check": "This sort of pair hasn't been checked against measurements, which we have only for pairs of noble gases. Pairs of noble gases missed our check against 26 curves of 14 pairs, which were fitted to the scattering of fast beams between 1954 and 1974, and mostly come from one review (Leonas, Sov. Phys. Usp. 15, 266 (1973)). At the middles of those curves, from 0.4 to 78 eV, r²SCAN's closest approach is off by a mean 5.4% (the mark was 5%, the signed mean is +3.7% and the worst 13%), CCSD(T)'s by 5.4% and the ZBL formula's by 9.7%. In its changes between pairs, of a mean 0.61 Å, r²SCAN is off by 21% (the mark was a third), with the right sign in 219 of the 222 over 0.1 Å.", "free_atoms_in_r²SCAN": {"Ge": {"spin": 2, "highest_filled_level_eV": -4.69}, "Sn": {"spin": 2, "highest_filled_level_eV": -4.41}}, "energies_eV": [{"distance_Å": 0.3, "r²SCAN": 9712.0, "LDA": 9686.6, "PBE0": 9706.4, "ωB97M-V": 9711.8, "Hartree–Fock": 9726.0, "ZBL": 9948.2, "Kr–C": 9529.4, "Molière": 10072.8}, {"distance_Å": 0.35, "r²SCAN": 6535.2, "LDA": 6514.6, "PBE0": 6530.9, "ωB97M-V": 6535.7, "Hartree–Fock": 6546.5, "ZBL": 6675.2, "Kr–C": 6392.6, "Molière": 7063.2}, {"distance_Å": 0.4, "r²SCAN": 4612.6, "LDA": 4595.8, "PBE0": 4610.1, "ωB97M-V": 4613.9, "Hartree–Fock": 4625.4, "ZBL": 4635.2, "Kr–C": 4427.1, "Molière": 5108.7}, {"distance_Å": 0.45, "r²SCAN": 3270.3, "LDA": 3257.5, "PBE0": 3267.9, "ωB97M-V": 3271.3, "Hartree–Fock": 3277.2, "ZBL": 3308.2, "Kr–C": 3145.7, "Molière": 3777.6}, {"distance_Å": 0.5, "r²SCAN": 2331.3, "LDA": 2321.0, "PBE0": 2329.7, "ωB97M-V": 2332.4, "Hartree–Fock": 2336.8, "ZBL": 2414.5, "Kr–C": 2283.3, "Molière": 2839.1}, {"distance_Å": 0.6, "r²SCAN": 1282.7, "LDA": 1275.0, "PBE0": 1281.9, "ωB97M-V": 1283.8, "Hartree–Fock": 1287.8, "ZBL": 1355.1, "Kr–C": 1266.3, "Molière": 1659.8}, {"distance_Å": 0.7, "r²SCAN": 764.4, "LDA": 758.4, "PBE0": 764.2, "ωB97M-V": 765.8, "Hartree–Fock": 770.5, "ZBL": 801.5, "Kr–C": 740.2, "Molière": 1001.6}, {"distance_Å": 0.8, "r²SCAN": 469.1, "LDA": 463.7, "PBE0": 469.1, "ωB97M-V": 470.3, "Hartree–Fock": 476.3, "MP2": 470.8, "CCSD(T)": 472.1, "ZBL": 492.9, "Kr–C": 449.9, "Molière": 617.7}, {"distance_Å": 0.9, "r²SCAN": 285.9, "LDA": 281.7, "PBE0": 286.1, "ωB97M-V": 287.0, "Hartree–Fock": 291.6, "MP2": 286.2, "CCSD(T)": 287.4, "ZBL": 312.5, "Kr–C": 281.4, "Molière": 387.2}, {"distance_Å": 1.0, "r²SCAN": 174.3, "LDA": 171.1, "PBE0": 174.7, "ωB97M-V": 175.3, "Hartree–Fock": 178.8, "MP2": 174.0, "CCSD(T)": 175.0, "ZBL": 203.2, "Kr–C": 179.8, "Molière": 245.8}, {"distance_Å": 1.1, "r²SCAN": 107.8, "LDA": 105.2, "PBE0": 108.2, "ωB97M-V": 108.6, "Hartree–Fock": 111.6, "MP2": 107.2, "CCSD(T)": 108.1, "ZBL": 135.0, "Kr–C": 116.8, "Molière": 157.6}, {"distance_Å": 1.2, "r²SCAN": 67.76, "LDA": 65.53, "PBE0": 68.18, "ωB97M-V": 68.49, "Hartree–Fock": 71.23, "MP2": 67.11, "CCSD(T)": 67.96, "ZBL": 91.48, "Kr–C": 76.85, "Molière": 101.9}, {"distance_Å": 1.3, "r²SCAN": 43.02, "LDA": 41.04, "PBE0": 43.43, "ωB97M-V": 43.68, "Hartree–Fock": 46.38, "MP2": 42.4, "CCSD(T)": 43.18, "ZBL": 63.08, "Kr–C": 51.05, "Molière": 66.34}, {"distance_Å": 1.4, "r²SCAN": 27.31, "LDA": 25.49, "PBE0": 27.69, "ωB97M-V": 27.91, "Hartree–Fock": 30.63, "MP2": 26.73, "CCSD(T)": 27.47, "ZBL": 44.2, "Kr–C": 34.18, "Molière": 43.45}, {"distance_Å": 1.5, "r²SCAN": 17.08, "LDA": 15.4, "PBE0": 17.44, "ωB97M-V": 17.64, "Hartree–Fock": 20.37, "MP2": 16.56, "CCSD(T)": 17.24, "ZBL": 31.43, "Kr–C": 23.03, "Molière": 28.61}, {"distance_Å": 1.6, "r²SCAN": 10.33, "LDA": 8.753, "PBE0": 10.65, "ωB97M-V": 10.86, "Hartree–Fock": 13.54, "MP2": 9.842, "CCSD(T)": 10.47, "ZBL": 22.65, "Kr–C": 15.6, "Molière": 18.92}, {"distance_Å": 1.8, "r²SCAN": 2.872, "LDA": 1.484, "PBE0": 3.137, "ωB97M-V": 3.348, "Hartree–Fock": 5.786, "MP2": 2.441, "CCSD(T)": 2.952, "ZBL": 12.19, "Kr–C": 7.247, "Molière": 8.365}, {"distance_Å": 2.0, "r²SCAN": -0.503, "LDA": -1.506, "PBE0": -0.274, "ωB97M-V": -0.069, "Hartree–Fock": 1.694, "MP2": -0.654, "CCSD(T)": -0.267, "ZBL": 6.822, "Kr–C": 3.413, "Molière": 3.746}, {"distance_Å": 2.2, "r²SCAN": -2.116, "LDA": -2.933, "PBE0": -1.902, "ωB97M-V": -1.662, "Hartree–Fock": -0.083, "MP2": -1.727, "CCSD(T)": -1.788, "ZBL": 3.938, "Kr–C": 1.624, "Molière": 1.694}], "closest_approach": {"about": "The turning point of a head-on collision with that energy in the centre-of-mass frame, by interpolating each method's energies.", "values": [{"energy_eV": 1, "distance_Å": {"r²SCAN": 1.892, "LDA": 1.823, "PBE0": 1.907, "ωB97M-V": 1.919, "Hartree–Fock": 2.047, "MP2": 1.87, "CCSD(T)": 1.902, "ZBL": 2.736, "Kr–C": 2.332, "Molière": 2.334}, "formulas'_errors_in_%_of_r²SCAN's_distance": {"ZBL": 44.6, "Kr–C": 23.2, "Molière": 23.4}, "of_the_methods_but_Hartree–Fock": {"spread_in_%_of_r²SCAN's_distance": 5.1, "against_ZBL": "all stop the atoms closer together"}}, {"energy_eV": 3, "distance_Å": {"r²SCAN": 1.795, "LDA": 1.741, "PBE0": 1.806, "ωB97M-V": 1.815, "Hartree–Fock": 1.923, "MP2": 1.777, "CCSD(T)": 1.798, "ZBL": 2.303, "Kr–C": 2.035, "Molière": 2.056}, "formulas'_errors_in_%_of_r²SCAN's_distance": {"ZBL": 28.3, "Kr–C": 13.4, "Molière": 14.5}, "of_the_methods_but_Hartree–Fock": {"spread_in_%_of_r²SCAN's_distance": 4.1, "against_ZBL": "all stop the atoms closer together"}}, {"energy_eV": 10, "distance_Å": {"r²SCAN": 1.606, "LDA": 1.578, "PBE0": 1.612, "ωB97M-V": 1.616, "Hartree–Fock": 1.675, "MP2": 1.597, "CCSD(T)": 1.609, "ZBL": 1.867, "Kr–C": 1.715, "Molière": 1.756}, "formulas'_errors_in_%_of_r²SCAN's_distance": {"ZBL": 16.2, "Kr–C": 6.8, "Molière": 9.3}, "of_the_methods_but_Hartree–Fock": {"spread_in_%_of_r²SCAN's_distance": 2.4, "against_ZBL": "all stop the atoms closer together"}}, {"energy_eV": 30, "distance_Å": {"r²SCAN": 1.379, "LDA": 1.366, "PBE0": 1.382, "ωB97M-V": 1.384, "Hartree–Fock": 1.405, "MP2": 1.375, "CCSD(T)": 1.381, "ZBL": 1.514, "Kr–C": 1.433, "Molière": 1.489}, "formulas'_errors_in_%_of_r²SCAN's_distance": {"ZBL": 9.8, "Kr–C": 3.9, "Molière": 7.9}, "of_the_methods_but_Hartree–Fock": {"spread_in_%_of_r²SCAN's_distance": 1.3, "against_ZBL": "all stop the atoms closer together"}}, {"energy_eV": 100, "distance_Å": {"r²SCAN": 1.116, "LDA": 1.111, "PBE0": 1.117, "ωB97M-V": 1.118, "Hartree–Fock": 1.124, "MP2": 1.115, "CCSD(T)": 1.117, "ZBL": 1.177, "Kr–C": 1.137, "Molière": 1.204}, "formulas'_errors_in_%_of_r²SCAN's_distance": {"ZBL": 5.4, "Kr–C": 1.9, "Molière": 7.9}, "of_the_methods_but_Hartree–Fock": {"spread_in_%_of_r²SCAN's_distance": 0.6, "against_ZBL": "all stop the atoms closer together"}}, {"energy_eV": 300, "distance_Å": {"r²SCAN": 0.89, "LDA": 0.887, "PBE0": 0.89, "ωB97M-V": 0.891, "Hartree–Fock": 0.894, "MP2": 0.89, "CCSD(T)": 0.891, "ZBL": 0.909, "Kr–C": 0.886, "Molière": 0.956}, "formulas'_errors_in_%_of_r²SCAN's_distance": {"ZBL": 2.1, "Kr–C": -0.5, "Molière": 7.4}, "of_the_methods_but_Hartree–Fock": {"spread_in_%_of_r²SCAN's_distance": 0.4, "against_ZBL": "all stop the atoms closer together"}}, {"energy_eV": 1000, "distance_Å": {"r²SCAN": 0.647, "LDA": 0.646, "PBE0": 0.647, "ωB97M-V": 0.647, "Hartree–Fock": 0.648, "ZBL": 0.657, "Kr–C": 0.643, "Molière": 0.7}, "formulas'_errors_in_%_of_r²SCAN's_distance": {"ZBL": 1.5, "Kr–C": -0.6, "Molière": 8.3}, "of_the_methods_but_Hartree–Fock": {"spread_in_%_of_r²SCAN's_distance": 0.2, "against_ZBL": "all stop the atoms closer together"}}, {"energy_eV": 3000, "distance_Å": {"r²SCAN": 0.4626, "LDA": 0.462, "PBE0": 0.4625, "ωB97M-V": 0.4626, "Hartree–Fock": 0.4629, "ZBL": 0.4652, "Kr–C": 0.4572, "Molière": 0.4902}, "formulas'_errors_in_%_of_r²SCAN's_distance": {"ZBL": 0.6, "Kr–C": -1.2, "Molière": 6.0}, "of_the_methods_but_Hartree–Fock": {"spread_in_%_of_r²SCAN's_distance": 0.1, "against_ZBL": "all stop the atoms closer together"}}]}, "momentum_transfer_cross_section": {"about": "The classical scattering integral of 1 − cos θ over the impact area, at that energy in the centre-of-mass frame, by our own quadrature. A calculated curve counts only where it's positive, so the pair's attraction is left out. The nuclear stopping is the energy that the moving atom loses to one at rest, integrated over the impact area, and so is that area times half its loss in a head-on collision. It's for the elements' mean masses, and leaves out electronic stopping.", "values": [{"energy_eV": 100, "area_Å²": {"r²SCAN": 4.49, "LDA": 4.44, "PBE0": 4.5, "ωB97M-V": 4.5, "Hartree–Fock": 4.56, "MP2": 4.47, "CCSD(T)": 4.49, "ZBL": 5.06, "Kr–C": 4.68, "Molière": 5.18}, "formulas'_errors_in_%_of_r²SCAN's_area": {"ZBL": 12.7, "Kr–C": 4.3, "Molière": 15.4}, "nuclear_stopping": {"Ge on Sn": {"energy_in_the_laboratory_eV": 161, "eV_Å²": {"r²SCAN": 341.0, "ZBL": 384.0}}, "Sn on Ge": {"energy_in_the_laboratory_eV": 263, "eV_Å²": {"r²SCAN": 557.0, "ZBL": 628.0}}}}, {"energy_eV": 300, "area_Å²": {"r²SCAN": 2.91, "LDA": 2.89, "PBE0": 2.91, "ωB97M-V": 2.92, "Hartree–Fock": 2.93, "MP2": 2.91, "CCSD(T)": 2.92, "ZBL": 3.09, "Kr–C": 2.93, "Molière": 3.36}, "formulas'_errors_in_%_of_r²SCAN's_area": {"ZBL": 6.2, "Kr–C": 0.6, "Molière": 15.5}, "nuclear_stopping": {"Ge on Sn": {"energy_in_the_laboratory_eV": 484, "eV_Å²": {"r²SCAN": 663.0, "ZBL": 704.0}}, "Sn on Ge": {"energy_in_the_laboratory_eV": 790, "eV_Å²": {"r²SCAN": 1080.0, "ZBL": 1150.0}}}}, {"energy_eV": 1000, "area_Å²": {"r²SCAN": 1.64, "LDA": 1.63, "PBE0": 1.64, "ωB97M-V": 1.64, "Hartree–Fock": 1.64, "ZBL": 1.67, "Kr–C": 1.6, "Molière": 1.9}, "formulas'_errors_in_%_of_r²SCAN's_area": {"ZBL": 2.3, "Kr–C": -2.1, "Molière": 15.8}, "nuclear_stopping": {"Ge on Sn": {"energy_in_the_laboratory_eV": 1612, "eV_Å²": {"r²SCAN": 1240.0, "ZBL": 1270.0}}, "Sn on Ge": {"energy_in_the_laboratory_eV": 2634, "eV_Å²": {"r²SCAN": 2030.0, "ZBL": 2080.0}}}}, {"energy_eV": 3000, "area_Å²": {"r²SCAN": 0.856, "LDA": 0.854, "PBE0": 0.856, "ωB97M-V": 0.856, "Hartree–Fock": 0.857, "ZBL": 0.876, "Kr–C": 0.844, "Molière": 0.991}, "formulas'_errors_in_%_of_r²SCAN's_area": {"ZBL": 2.3, "Kr–C": -1.5, "Molière": 15.8}, "nuclear_stopping": {"Ge on Sn": {"energy_in_the_laboratory_eV": 4835, "eV_Å²": {"r²SCAN": 1950.0, "ZBL": 1990.0}}, "Sn on Ge": {"energy_in_the_laboratory_eV": 7903, "eV_Å²": {"r²SCAN": 3190.0, "ZBL": 3260.0}}}}]}, "electronic_states": {"about": "In r²SCAN. The screening is the energy as a share of the bare nuclei's repulsion. The spin is the excess of electrons with one spin over those with the other, or 2S. Where S² is well over S(S + 1), the determinant mixes several spin states, and its spin needn't be the true ground state's. Other methods' spins are given where their lowest configuration's differs. A dipole is positive if the second atom's end is. The next configuration's energy is over the lowest's, and is given only where one that was run lies within 1 eV. It has to differ in its numbers of σ, π, δ or φ electrons, or of doubly filled orbitals.", "values": [{"distance_Å": 0.3, "screening": 0.126, "electrons": "30 σ, 36 π, 12 δ, 4 φ", "spin": 0, "S²": 0.0, "highest_filled_level_eV": -3.57, "dipole_D": -0.74, "starts_tried": 12}, {"distance_Å": 0.35, "screening": 0.0993, "electrons": "31 σ, 36 π, 12 δ, 3 φ", "spin": 2, "S²": 2.0, "highest_filled_level_eV": -2.83, "dipole_D": -1.31, "starts_tried": 27}, {"distance_Å": 0.4, "screening": 0.0801, "electrons": "32 σ, 36 π, 12 δ, 2 φ", "spin": 0, "S²": 1.0, "highest_filled_level_eV": -3.17, "dipole_D": -2.05, "spin_in_other_methods": {"LDA": 2, "PBE0": 2, "ωB97M-V": 2, "Hartree–Fock": 2}, "next_configuration_eV": 0.83, "starts_tried": 22}, {"distance_Å": 0.45, "screening": 0.0639, "electrons": "33 σ, 36 π, 13 δ", "spin": 2, "S²": 2.01, "highest_filled_level_eV": -2.23, "dipole_D": -1.77, "next_configuration_eV": 0.32, "starts_tried": 20}, {"distance_Å": 0.5, "screening": 0.0506, "electrons": "33 σ, 36 π, 13 δ", "spin": 2, "S²": 2.01, "highest_filled_level_eV": -2.1, "dipole_D": -1.94, "next_configuration_eV": 0.49, "starts_tried": 18}, {"distance_Å": 0.6, "screening": 0.0334, "electrons": "34 σ, 36 π, 12 δ", "spin": 0, "S²": 0.55, "highest_filled_level_eV": -2.5, "dipole_D": -1.2, "next_configuration_eV": 0.2, "starts_tried": 13}, {"distance_Å": 0.7, "screening": 0.0232, "electrons": "34 σ, 36 π, 12 δ", "spin": 2, "S²": 2.0, "highest_filled_level_eV": -2.35, "dipole_D": 0.51, "starts_tried": 13}, {"distance_Å": 0.8, "screening": 0.0163, "electrons": "34 σ, 36 π, 12 δ", "spin": 0, "S²": 0.0, "highest_filled_level_eV": -3.77, "dipole_D": -1.06, "starts_tried": 6}, {"distance_Å": 0.9, "screening": 0.0112, "electrons": "34 σ, 36 π, 12 δ", "spin": 0, "S²": 0.0, "highest_filled_level_eV": -6.89, "dipole_D": -0.52, "starts_tried": 5}, {"distance_Å": 1.0, "screening": 0.00757, "electrons": "34 σ, 36 π, 12 δ", "spin": 0, "S²": 0.0, "highest_filled_level_eV": -7.54, "dipole_D": -0.08, "starts_tried": 5}, {"distance_Å": 1.1, "screening": 0.00515, "electrons": "34 σ, 36 π, 12 δ", "spin": 0, "S²": 0.0, "highest_filled_level_eV": -7.24, "dipole_D": 0.13, "starts_tried": 5}, {"distance_Å": 1.2, "screening": 0.00353, "electrons": "34 σ, 36 π, 12 δ", "spin": 0, "S²": 0.0, "highest_filled_level_eV": -6.93, "dipole_D": 0.26, "starts_tried": 6}, {"distance_Å": 1.3, "screening": 0.00243, "electrons": "34 σ, 36 π, 12 δ", "spin": 0, "S²": 0.0, "highest_filled_level_eV": -6.68, "dipole_D": 0.36, "starts_tried": 6}, {"distance_Å": 1.4, "screening": 0.00166, "electrons": "34 σ, 36 π, 12 δ", "spin": 0, "S²": 0.0, "highest_filled_level_eV": -6.45, "dipole_D": 0.44, "starts_tried": 10}, {"distance_Å": 1.5, "screening": 0.00111, "electrons": "34 σ, 36 π, 12 δ", "spin": 0, "S²": 0.0, "highest_filled_level_eV": -6.24, "dipole_D": 0.52, "starts_tried": 10}, {"distance_Å": 1.6, "screening": 0.000717, "electrons": "34 σ, 36 π, 12 δ", "spin": 0, "S²": 0.0, "highest_filled_level_eV": -6.04, "dipole_D": 0.59, "starts_tried": 10}, {"distance_Å": 1.8, "screening": 0.000224, "electrons": "34 σ, 36 π, 12 δ", "spin": 0, "S²": 0.0, "highest_filled_level_eV": -5.68, "dipole_D": 0.72, "spin_in_other_methods": {"Hartree–Fock": 2}, "next_configuration_eV": 0.52, "starts_tried": 11}, {"distance_Å": 2.0, "screening": -4.37e-05, "electrons": "35 σ, 35 π, 12 δ", "spin": 2, "S²": 2.01, "highest_filled_level_eV": -5.31, "dipole_D": 0.58, "spin_in_other_methods": {"LDA": 0, "MP2": 0, "CCSD(T)": 0}, "next_configuration_eV": 0.24, "starts_tried": 32}, {"distance_Å": 2.2, "screening": -0.000202, "electrons": "35 σ, 35 π, 12 δ", "spin": 2, "S²": 2.01, "highest_filled_level_eV": -4.99, "dipole_D": 0.65, "next_configuration_eV": 0.41, "starts_tried": 29}]}, "convergence_with_the_basis": [{"distance_Å": 0.45, "r²SCAN_eV": {"double_zeta": 3305.9, "triple_zeta": 3270.3, "quadruple_zeta": 3263.5}, "triple_over_quadruple_in_%": 0.2}, {"distance_Å": 0.9, "r²SCAN_eV": {"double_zeta": 288.7, "triple_zeta": 285.9, "quadruple_zeta": 285.1}, "triple_over_quadruple_in_%": 0.3}, {"distance_Å": 1.4, "r²SCAN_eV": {"double_zeta": 27.58, "triple_zeta": 27.31, "quadruple_zeta": 27.16}, "triple_over_quadruple_in_%": 0.5}, {"distance_Å": 1.8, "r²SCAN_eV": {"double_zeta": 2.963, "triple_zeta": 2.872, "quadruple_zeta": 2.827}, "triple_over_quadruple_in_%": 1.6}], "against_VASP": {"about": "How close VASP's PAW files can come. These are other runs than those above: r²SCAN without spin and with Fermi smearing of 0.3 eV, for the pair and its atoms, so that both codes treat spin and occupations alike. The values are free energies. VASP had its PBE-made files, a cubic box of 11 Å and the stated cutoff. Its error is against PySCF with all electrons, and includes those of its frozen cores, its overlapping spheres, its cutoff and its box, and that of PySCF's basis. The box's reached 3.5% in tests with Cs, at 3 eV. VASP's error is given as a percentage only where the all-electron repulsion is over 3 eV. A null is a run that didn't converge or finish, as VASP's may not where its spheres overlap far.", "values": [{"distance_Å": 1.0, "all_electrons_eV": 174.3, "VASP_eV": {"Ge and Sn at 400 eV": 88.31, "Ge_d and Sn_d at 400 eV": 93.22, "Ge_sv_GW and Sn_sv_GW at 900 eV": 203.9}, "error_in_%": {"Ge and Sn at 400 eV": -49.3, "Ge_d and Sn_d at 400 eV": -46.5, "Ge_sv_GW and Sn_sv_GW at 900 eV": 16.9}}, {"distance_Å": 1.1, "all_electrons_eV": 107.8, "VASP_eV": {"Ge and Sn at 400 eV": 67.11, "Ge_d and Sn_d at 400 eV": 60.8, "Ge_sv_GW and Sn_sv_GW at 900 eV": 117.2}, "error_in_%": {"Ge and Sn at 400 eV": -37.8, "Ge_d and Sn_d at 400 eV": -43.6, "Ge_sv_GW and Sn_sv_GW at 900 eV": 8.7}}, {"distance_Å": 1.2, "all_electrons_eV": 67.76, "VASP_eV": {"Ge and Sn at 400 eV": 49.94, "Ge_d and Sn_d at 400 eV": 42.93, "Ge_sv_GW and Sn_sv_GW at 900 eV": 70.3}, "error_in_%": {"Ge and Sn at 400 eV": -26.3, "Ge_d and Sn_d at 400 eV": -36.6, "Ge_sv_GW and Sn_sv_GW at 900 eV": 3.8}}, {"distance_Å": 1.3, "all_electrons_eV": 43.01, "VASP_eV": {"Ge and Sn at 400 eV": 36.14, "Ge_d and Sn_d at 400 eV": 31.63, "Ge_sv_GW and Sn_sv_GW at 900 eV": 43.52}, "error_in_%": {"Ge and Sn at 400 eV": -16.0, "Ge_d and Sn_d at 400 eV": -26.5, "Ge_sv_GW and Sn_sv_GW at 900 eV": 1.2}}, {"distance_Å": 1.4, "all_electrons_eV": 27.29, "VASP_eV": {"Ge and Sn at 400 eV": 25.23, "Ge_d and Sn_d at 400 eV": 23.11, "Ge_sv_GW and Sn_sv_GW at 900 eV": 27.28}, "error_in_%": {"Ge and Sn at 400 eV": -7.6, "Ge_d and Sn_d at 400 eV": -15.3, "Ge_sv_GW and Sn_sv_GW at 900 eV": 0.0}}, {"distance_Å": 1.5, "all_electrons_eV": 17.06, "VASP_eV": {"Ge and Sn at 400 eV": 16.8, "Ge_d and Sn_d at 400 eV": 16.13, "Ge_sv_GW and Sn_sv_GW at 900 eV": 17.02}, "error_in_%": {"Ge and Sn at 400 eV": -1.5, "Ge_d and Sn_d at 400 eV": -5.5, "Ge_sv_GW and Sn_sv_GW at 900 eV": -0.2}}, {"distance_Å": 1.6, "all_electrons_eV": 10.27, "VASP_eV": {"Ge and Sn at 400 eV": 10.49, "Ge_d and Sn_d at 400 eV": 10.5, "Ge_sv_GW and Sn_sv_GW at 900 eV": 10.3}, "error_in_%": {"Ge and Sn at 400 eV": 2.1, "Ge_d and Sn_d at 400 eV": 2.2, "Ge_sv_GW and Sn_sv_GW at 900 eV": 0.2}}, {"distance_Å": 1.8, "all_electrons_eV": 2.639, "VASP_eV": {"Ge and Sn at 400 eV": 2.76, "Ge_d and Sn_d at 400 eV": 2.925, "Ge_sv_GW and Sn_sv_GW at 900 eV": 2.662}}, {"distance_Å": 2.0, "all_electrons_eV": -0.86, "VASP_eV": {"Ge and Sn at 400 eV": -0.862, "Ge_d and Sn_d at 400 eV": -0.839, "Ge_sv_GW and Sn_sv_GW at 900 eV": -0.86}}, {"distance_Å": 2.2, "all_electrons_eV": -2.396, "VASP_eV": {"Ge and Sn at 400 eV": -2.411, "Ge_d and Sn_d at 400 eV": -2.408, "Ge_sv_GW and Sn_sv_GW at 900 eV": -2.399}}]}, "run_times": ["a free atom's levels in PySCF, in r²SCAN and then Hartree–Fock, to choose its frozen core, 2 runs (1 atoms): 3 to 9 s each on 16 vCPUs (AMD EPYC).", "all-electron runs of a free atom in PySCF: a search of its configurations in r²SCAN, and then LDA, PBE0, ωB97M-V, Hartree–Fock, MP2 and CCSD(T), 2 runs (1 atoms): 18 to 31 s each on 16 vCPUs (AMD EPYC).", "all-electron runs of the pair at each distance in PySCF: a search of its configurations in r²SCAN, and then LDA, PBE0, ωB97M-V, Hartree–Fock, MP2 and CCSD(T) (2 atoms): 2,763 s on 32 vCPUs (AMD EPYC).", "a search of the pair's configurations, in all-electron Hartree–Fock in PySCF (2 atoms): 976 s on 16 vCPUs (AMD EPYC).", "all-electron r²SCAN single points without spin in PySCF, of the pair and its atoms (2 atoms): 170 s on 16 vCPUs (AMD EPYC)."]}